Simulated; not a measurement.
{"formula": "Ba2ZnO3", "space_group": "C2/c", "property": "relaxed structure and formation energy", "method": {"name": "r²SCAN", "program": "dft", "known_error": "On oxides and halides in our tests, it missed measured formation enthalpies by 0.07 eV per atom and volumes by 1% on average. Its competing phases and elements may have used one too. Put on one zero, their energies agreed within 0.13 meV per atom in nine of ten, but about one magnetic run in fifty ended in another state."}, "notes": ["A learned potential took the relaxation's first steps, and DFT finished it. No distortion of lower symmetry was looked for, except any that an order of spins or orbitals brings, so the crystal may be unstable against one.", "The hull is built from a list of measured and predicted phases of these elements, in the same method. Most of those were relaxed by a learned potential and then loosely by DFT, which in a few left the potential's cell as it was.", "A label such as Ba1 counts that element's sites, in the structure's order.", "The formation energy is relative to bcc Ba, hcp Zn and O₂ molecules.", "Our list of phases has no other structure of this formula, so none was compared.", "The gap in r²SCAN is typically 20 to 30% too narrow, by our tests."], "structure": {"cell": {"a": 5.849, "b": 11.374, "c": 12.585, "beta": 93.29}, "sites": [["Ba", "8f", 0.2336, 0.2051, 0.3474], ["Ba", "8f", 0.2409, 0.1037, 0.925], ["Zn", "8f", 0.2294, 0.4983, 0.8362], ["O", "4e", 0, 0.003, 0.25], ["O", "4e", 0, 0.4063, 0.25], ["O", "8f", 0.1818, 0.3297, 0.8669], ["O", "8f", 0.2271, 0.0985, 0.5352]], "relaxed_in": "r²SCAN", "before_relaxation": {"source": "a measured one from the Crystallography Open Database", "space_group": "C2/c", "cell": {"a": 5.833, "b": 11.376, "c": 12.585, "beta": 93.63}, "sites": [["Ba", "8f", 0.232, 0.2054, 0.3475], ["Ba", "8f", 0.2423, 0.1045, 0.9253], ["Zn", "8f", 0.2291, 0.4986, 0.8354], ["O", "4e", 0, 0.004, 0.25], ["O", "4e", 0, 0.409, 0.25], ["O", "8f", 0.178, 0.325, 0.865], ["O", "8f", 0.226, 0.103, 0.534]]}}, "values": {"formation_energy_eV_per_atom": -2.456, "energy_above_hull_meV_per_atom": 0, "cohesive_energy_eV_per_atom": 4.8, "band_gap_eV": 3.44, "gap_is_direct": true, "least_direct_gap_eV": 3.44, "density_g_per_cm3": 6.17, "volume_Å3_per_atom": 17.41, "magnetic_order": "none", "dimensions_of_bonding": 3, "is_polar": false, "nearest_neighbours_Å": {"Zn–O": 1.97, "Ba–O": 2.65}, "neighbours": {"Ba1": "7 O (6 at 2.65 to 2.91 and 1 at 3.27 Å) and 2 Zn at 3.28 and 3.38 Å", "Ba2": "7 O at 2.69 to 3.12 Å", "Zn": "4 O (1 at 1.97, 2 at 1.98 and 1 at 2.00 Å) [ZnO₄ tetrahedron, angles 100 to 122°]", "O1": "2 Zn at 1.97 Å (179° apart) and 4 Ba (2 at 2.82 and 2 at 2.91 Å)", "O2": "2 Zn at 2.00 Å (114° apart) and 4 Ba (2 at 2.75 and 2 at 2.90 Å)", "O3": "1 Zn at 1.98 Å and 5 Ba (4 at 2.65 to 2.80 and 1 at 3.27 Å)", "O4": "1 Zn at 1.98 Å and 5 Ba at 2.66 to 3.12 Å"}, "shortest_distances_of_other_pairs_Å": {"Ba–Zn": 3.22, "Zn–Zn": 3.35, "Ba–Ba": 3.56}, "lowest_mixture_of_other_formulas": [{"formula": "BaZnO2", "space_group": "P3_121", "share_of_atoms": 0.667, "formation_energy_eV_per_atom": -2.263, "structure_is_from": "the Materials Project"}, {"formula": "BaO", "space_group": "Fm-3m", "share_of_atoms": 0.333, "formation_energy_eV_per_atom": -2.759, "structure_is_from": "the Materials Project"}], "energy_above_that_mixture_meV_per_atom": -28}, "measured": ["Measured at an unlisted temperature: a = 5.833 Å, b = 11.376 Å, c = 12.585 Å and β = 93.63° (Scheikowski and Müller-Buschbaum, Zeitschrift für anorganische und allgemeine Chemie, 1992; COD 2002534). The relaxed volume is 0.3% larger. In the measured cell, the relaxed fractional coordinates put every atom within 0.07 Å of its measured place.", "Measured: volume 17.36 Å³/atom (diffraction)."], "notes_on_the_results": {"notes": ["Through its 7 O, Ba1 shares faces with 2 Ba, edges with 7 Ba and 3 Zn, and corners with 5 Ba and 3 Zn. Through its 7 O, Ba2 shares a face with 1 Ba, edges with 8 Ba and 4 Zn, and corners with 7 Ba and 1 Zn. Through its 4 O, Zn shares edges with 7 Ba, and corners with 4 Ba and 2 Zn (Zn–O–Zn 114 to 179°).", "The relaxed crystal is itself among the listed phases, one from the Materials Project, and the Materials Project or the COD lists a sample in its space group.", "No moments survive from a start with parallel spins.", "The band gap is direct, at Γ. The valence bands are as high at a point near k = (0, 0.38, 0), to within 0.01 eV. Here k is in the reciprocal axes of the conventional cell."]}, "run_times": {"relaxation_and_ground_state": ["r²SCAN single point (24 atoms, 24 k-points, spin-polarised): 16 s on 4 vCPUs (AMD EPYC).", "r²SCAN single point (24 atoms, 120 k-points): 16 s on 16 vCPUs (AMD EPYC).", "r²SCAN relaxation (24 atoms, 24 k-points, 5 steps): 12 s on 16 vCPUs (Intel Xeon).", "r²SCAN single point with band energies, 2 runs (24 atoms, 24 k-points): 10 s (bands at 15 k-points) and 22 s (bands at 81 k-points) on 16 vCPUs (AMD EPYC).", "Together these used 17 vCPU-minutes."]}}